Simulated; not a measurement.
{"formula": "Ce2InS5", "space_group": "Pbam", "property": "a calculation that gave no result", "of": {"calculation": "magnetocrystalline anisotropy", "settings": {"functional": "r2SCAN", "self-consistent": false}}, "method": {"name": "magnetocrystalline anisotropy, for the crystal as relaxed in r²SCAN", "program": "dft"}, "notes": ["The remaining notes are on the crystal's structure and ground state.", "r²SCAN leaves the 4f electron of trivalent Ce at the Fermi level, which can make an insulator a metal. A partly filled 4f shell has several states in r²SCAN, and a calculation can end in one that is up to 0.1 eV per atom above the lowest.", "r²SCAN can give a metal moments that are too large, or that the real one lacks, and can choose the wrong order."], "caution": "The crystal's structure or ground state is in some doubt; see the notes after the results.", "structure": {"cell": {"a": 7.701, "b": 11.579, "c": 3.919}, "sites": [["Ce", "4g", 0.0288, 0.3243, 0], ["In", "2b", 0, 0, 0.5], ["S", "2d", 0, 0.5, 0.5], ["S", "4g", 0.1707, 0.0943, 0], ["S", "4h", 0.18, 0.8029, 0.5]], "relaxed_in": "r²SCAN", "starting_structure": "a calculated one from the Alexandria database"}, "ground_state": {"method": "r²SCAN", "program": "dft", "energy_above_hull_meV_per_atom": 32, "magnetic_order": "antiferromagnetic", "kind_of_order_is_decided_in_this_method": false}, "notes_on_the_results": {"notes": ["The anisotropy is not settled, since the spins' response to spin–orbit coupling could not be solved.", "The remaining notes are on the crystal's structure and ground state.", "The magnetic order is undecided, since the lowest states are too close to rank with confidence."]}, "run_times": {"this_calculation": ["r²SCAN single point with force-theorem magnetic anisotropy, stopped by an error (16 atoms, 180 k-points, spin-polarised): 17 min on 16 vCPUs (Intel Xeon)."]}}